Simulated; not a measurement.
{"formula": "Al2Si4O11", "space_group": "P-1", "property": "point defect", "of": {"defect": "Cl on O's site", "site": ["O", "1a", 0, 0, 0]}, "method": {"name": "r²SCAN+rVV10 supercell at one k-point, searched from several starting structures in PBEsol, corrected for its size, and set against HSE06's band edges", "program": "VASP 6.6.1, with our DFT code for the band edges and the permittivity, and pydefect 0.10.1 for the correction", "known_error": "Twenty donors' levels were 0.15 eV from measured ones on average, but the seven deeper than 0.1 eV were 0.4 off and the worst 1.4; formation energies were 0.5 eV off for Schottky and Frenkel pairs, nearly all in halides, and a like calculation of neutral oxygen vacancies was 0.8 eV off."}, "notes": ["The remaining notes are on the crystal's structure and ground state.", "The gap in r²SCAN+rVV10 is typically 20 to 30% too narrow, by our tests."], "caution": "Some of these results are doubtful; see the notes after them.", "values": {"host_band_gap_eV": 6.12, "stable_charges": [1, -1], "further_charges_may_be_stable": true, "transition_levels": [{"charges": "+1/-1", "above_valence_band_eV": 4.43, "below_conduction_band_eV": 1.69}], "formation_energy_with_fermi_level_at_valence_band_top_eV": {"+1": -2.61, "0": 1.84, "-1": 6.24}, "formation_energy_with_fermi_level_in_mid_gap_eV": 0.44, "growth_for_these_energies": {"favours_the_defect": "most", "chemical_potentials_from_elements_at_0_K_eV": {"Cl": -1.94, "O": -4.58}, "in_equilibrium_with": ["the phases into which the crystal would decompose, in its place", "elemental Si", "solid SiO₂ from the Materials Project", "solid AlCl₃ from the Materials Project"]}, "capture_of_a_carrier": {"charge_before": -1, "captures": "hole", "zero_phonon_line_eV": 4.4, "relaxation_energy_eV": 1.9, "mean_phonon_energy_meV": 55, "huang_rhys_factor": 34.6, "classical_barrier_to_nonradiative_capture_eV": 0.83, "emission_peak_if_radiative_eV": 2.51, "emission_width_at_300_K_eV": 0.86}}, "structure": {"cell": {"a": 5.182, "b": 5.189, "c": 9.364, "alpha": 85.86, "beta": 79.27, "gamma": 61.36}, "sites": [["Al", "2i", 0.1879, 0.1873, -0.0002], ["Si", "2i", 0.2324, 0.5103, 0.7021], ["Si", "2i", 0.4129, 0.137, 0.2993], ["O", "1a", 0, 0, 0], ["O", "2i", 0.0613, 0.2812, 0.3687], ["O", "2i", 0.1163, 0.4895, 0.8749], ["O", "2i", 0.3998, 0.1813, 0.6319], ["O", "2i", 0.461, 0.6432, 0.6755], ["O", "2i", 0.449, 0.0757, 0.1259]], "relaxed_in": "r²SCAN+rVV10", "starting_structure": "a measured one from the Crystallography Open Database"}, "ground_state": {"method": "r²SCAN+rVV10", "program": "our DFT code", "energy_above_hull_meV_per_atom": 56, "magnetic_order": "none"}, "notes_on_the_results": {"notes": ["Charges from +1 to −1 were calculated, in a supercell of 68 atoms whose images lie 10.4 Å apart. There, at one mean-value k-point, away from Γ, VASP relaxed 13 defect structures with PBEsol, and then, with r²SCAN+rVV10, the best at each charge that the defect held. A relaxation stops, often at its first step in the second functional, once it is predicted to gain under 4 meV more in the first or 8 meV in the second, and that gain is counted. One that runs out of steps may have up to 50 meV left. The size correction (after Kumagai and Oba) uses a static permittivity of 4.1 to 5.8 by axis. Of three sites it is on the one that is lowest at a charge of +1, by 1.84 and 1.93 eV in PBEsol. Its other charges were started only there, and on another site its levels may differ. Of the six sites that O has, only three were calculated.", "Aligned by the mean electrostatic potential, HSE06's valence-band top lies 0.84 eV below r²SCAN+rVV10's, and its conduction-band bottom 0.44 eV above r²SCAN+rVV10's, whose gap is 4.84 eV with the supercell's settings. Unless it is said below, a deep level stays put while those edges move, so its depth changes by that edge's shift.", "The level (+1/−1) takes more than one electron at once, but there the charge 0 lies 0.02 eV higher, so near that a negative U isn't shown.", "At a charge of +1, it has 2 Al at 2.24 Å, where O had 2 Al at 1.67 Å, and lies 1.2 Å off the site. At a charge of −1, it has 2 Al at 2.64 Å, 8 O at 2.78 to 3.12 Å and 6 Si at 2.94 to 3.20 Å, where O had 2 Al at 1.67 Å, and lies 2.3 Å off the site.", "These energies put the crystal 56 meV per atom above its competing phases of other formulas, so it is taken as level with them, which narrows the chemical potentials' range or fixes them.", "At a charge of −1 the defect can capture a hole from the valence-band top, which frees 4.40 eV. The atoms then move, by 4.4 amu^½ Å in mass-weighted distance, and give 1.90 eV to phonons, so the emission peaks at 2.51 eV. Of that relaxation, 0.42 eV is the correction for the cell's size, mostly for the ions' polarisation beyond it. The motion and its forces are only those within the cell. By the forces that set off that motion, the phonons' mean energy is 55 meV, and so the Huang–Rhys factor is 35. That makes the band 0.76 eV wide at half its height in the cold, and 0.86 eV at 300 K. The two states' parabolas cross 0.83 eV up, which is the classical barrier to capture without light. Any error in HSE06's gap passes into these energies. This capture is at the level (0/−1), 4.40 eV above the valence-band top and 1.71 eV below the conduction-band bottom. That isn't among the levels above, since the state at a charge of 0 misses being stable by 0.02 eV where it comes nearest. In that state, with one unpaired electron and 63% of the atoms' spin on one Cl and two Al, it has 2 Al at 2.34 Å and 2 O at 2.78 Å, where O had 2 Al at 1.67 Å, and lies 1.8 Å off the site. Stiff modes rule the phonons' mean energy, so the Huang–Rhys factor is a lower bound. The hole is taken from its band's edge, though by this method it first traps itself in this crystal, by 1.14 eV, which would lower the zero-phonon line by as much. In our tests in GaN, this method's emission peaks were 0.15 to 0.9 eV too low.", "Cl₂ and O₂ are taken as no richer than at 1000 K and 1 bar, and all else is at 0 K. With the Fermi level less than 2.61 eV above the valence-band top its energy is below zero, so it would form until it had pushed the Fermi level back. No growth is in equilibrium with so unstable a crystal. Its own atoms' chemical potentials are on average 0.06 eV higher than those that are used, and one element's may be several times that, which would shift the formation energies, but not the levels.", "At a charge of −1 it has moved so far that it is really an interstitial beside a vacancy. Only the nearest neighbours are listed, so longer bonds may be left out. HSE06 often makes so wide a gap too narrow, by a few tenths of an eV or, in the widest, by over 2 eV, so levels may lie further from one edge or both than is given, and one just inside the true gap may be missed. The edges' error also passes into the formation energies of charged states, and of those with a shallow or localised carrier."]}, "run_times": {"this_property": ["Our DFT code, r²SCAN single point (17 atoms, 60 k-points): 8 s on 4 vCPUs (AMD EPYC).", "Our DFT code, r²SCAN single point (17 atoms, 196 k-points): 7 s on 16 vCPUs (AMD EPYC).", "Our DFT code, r²SCAN single point with band energies, 2 runs (17 atoms): 7 s (60 k-points, bands at 132 k-points) and 7 s (108 k-points, bands at 4 k-points) on 16 vCPUs (AMD EPYC).", "Our DFT code, r²SCAN single point with band energies (17 atoms, 60 k-points, bands at 7 k-points): 7 s on 4 vCPUs (AMD EPYC).", "Our DFT code, HSE06 single point with band energies (17 atoms, 30 k-points, bands at 1 k-point): 54 s on 16 vCPUs (AMD EPYC).", "Our DFT code, r²SCAN DFPT Γ-point phonons, permittivity and Born charges with their ground state (17 atoms, 60 k-points, further k-points of its own for the field's response): 27 s on 16 vCPUs (AMD EPYC).", "pydefect, finite-size charge corrections, 13 runs: 2 to 3 s each on 4 vCPUs, summing to 27 s.", "Its runs, timed or not, include those on the perfect crystal, and any on an element, but not those behind its hull of competing phases."]}}